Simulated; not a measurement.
{"formula": "BaLaCuTe2S", "space_group": "Cmcm", "property": "relaxed structure and formation energy", "method": {"name": "r²SCAN+rVV10", "program": "dft", "known_error": "On compounds with a large volume per atom in our tests, it missed measured formation enthalpies by 0.06 eV per atom and volumes by 1.7% on average. Its competing phases and elements may have used any of our builds. Put on one zero, their energies agreed within 0.13 meV per atom in nine of ten, but about one magnetic run in fifty ended in another state."}, "notes": ["The values with spin–orbit coupling rest on a further run, with no atom moved. All the others leave it out.", "The hull is built from a list of measured and predicted phases of these elements, in the same method. Most of those were relaxed by a learned potential and then loosely by DFT, which in a few left the potential's cell as it was.", "In our tests the cohesive energies of 22 transition metals missed by 0.4 eV per atom on average, and a compound carries its elements' errors in proportion.", "Our list of phases has no other structure of this formula, so none was compared.", "r²SCAN+rVV10 puts Cu's and Ag's filled d levels too high, so such a compound's gap is typically 0.6 to 1.1 eV too narrow, and can close.", "With spin–orbit coupling a gap in r²SCAN+rVV10 is usually too narrow, so it needn't be nearer the real one than the gap without."], "caution": "Some of these results are doubtful; see the notes after them.", "values": {"formation_energy_eV_per_atom": -1.673, "energy_above_hull_meV_per_atom": 43, "cohesive_energy_eV_per_atom": 4.78, "band_gap_eV": 0.94, "gap_is_direct": false, "least_direct_gap_eV": 1.39, "density_g_per_cm3": 5.89, "volume_Å3_per_atom": 29.49, "magnetic_order": "none", "formation_energy_with_spin_orbit_eV_per_atom": -1.668, "band_gap_with_spin_orbit_eV": 0.84, "least_direct_gap_with_spin_orbit_eV": 1.3, "dimensions_of_bonding": 3, "is_polar": false, "nearest_neighbours_Å": {"Cu–S": 2.53, "Cu–Te": 2.63, "La–S": 2.88, "Ba–S": 3.23}, "neighbours": {"Ba": "2 S at 3.23 Å, 6 Te (4 at 3.55 and 2 at 3.68 Å) and 1 Cu at 3.64 Å", "La": "2 S at 2.88 Å (180° apart) and 4 Te at 3.17 Å [LaS₂Te₄ octahedron]", "Cu": "2 S at 2.53 Å and 2 Te at 2.63 Å [CuS₂Te₂ tetrahedron, angles 97 to 120°]", "Te": "1 Cu at 2.63 Å, 2 La at 3.17 Å and 3 Ba (2 at 3.55 and 1 at 3.68 Å)", "S": "2 Cu at 2.53 Å (120° apart), 2 La at 2.88 Å and 2 Ba at 3.23 Å"}, "shortest_distances_of_other_pairs_Å": {"La–Cu": 3.54}, "lowest_mixture_of_other_formulas": [{"formula": "LaCuTeS", "space_group": "P2_1/c", "share_of_atoms": 0.667, "formation_energy_eV_per_atom": -1.516, "structure_is_from": "the Materials Project"}, {"formula": "BaTe", "space_group": "Fm-3m", "share_of_atoms": 0.333, "formation_energy_eV_per_atom": -2.114, "structure_is_from": "the Materials Project"}], "energy_above_that_mixture_meV_per_atom": 43}, "structure": {"cell": {"a": 4.382, "b": 14.683, "c": 10.999}, "sites": [["Ba", "4c", 0, 0.2811, 0.25], ["La", "4a", 0, 0, 0], ["Cu", "4c", 0, 0.5289, 0.25], ["Te", "8f", 0, 0.3527, 0.5702], ["S", "4c", 0, 0.9428, 0.25]], "relaxed_in": "r²SCAN+rVV10", "before_relaxation": {"source": "a calculated one from the Open Quantum Materials Database", "space_group": "Cmcm", "cell": {"a": 4.361, "b": 14.97, "c": 10.998}, "sites": [["Ba", "4c", 0, 0.2809, 0.25], ["La", "4a", 0, 0, 0], ["Cu", "4c", 0, 0.5269, 0.25], ["Te", "8f", 0, 0.3538, 0.5699], ["S", "4c", 0, 0.9418, 0.25]]}}, "notes_on_the_results": {"notes": ["A learned potential took the relaxation's first steps, and DFT finished it. Its relaxation looked for no distortion of lower symmetry, except any that an order of spins or orbitals brings. A separate calculation of its harmonic phonons, in the same method, gave an imaginary mode. That may mean that the crystal would distort at 0 K. These values are for the structure as given.", "Through its 6 Te and 2 S, Ba shares faces with 2 Ba, edges with 4 Ba, 6 La and 3 Cu, and corners with 4 La and 4 Cu. Through its 4 Te and 2 S, La shares edges with 6 Ba, 2 La and 4 Cu, and corners with 4 Ba and 2 La (La–S–La 146°). Through its 2 Te and 2 S, Cu shares edges with 3 Ba and 4 La, and corners with 4 Ba and 2 Cu (Cu–S–Cu 120°).", "The formation energy is relative to bcc Ba, double hcp La, fcc Cu, trigonal Te and orthorhombic S₈.", "No moments survive from a start with parallel spins.", "The band gap is indirect, from Γ to the zone-boundary point k = (0, 1, 0). The least direct gap lies at a point near k = (0, 0.8, 0). Here k is in the reciprocal axes of the conventional cell."]}, "run_times": {"relaxation_and_ground_state": ["The learned potential PET-MAD, first guess at the structure, which DFT may not use (12 atoms): 13 s on 4 vCPUs (Intel Xeon).", "r²SCAN+rVV10 single point, 3 runs (12 atoms): from 12 s (48 k-points) to 18 s (120 k-points) on 4 vCPUs (AMD EPYC), summing to 46 s.", "r²SCAN+rVV10 relaxation (12 atoms, 45 k-points, 6 steps): 17 s on 16 vCPUs (AMD EPYC).", "r²SCAN+rVV10 single point with band energies (12 atoms, 80 k-points, bands at 71 k-points): 14 s on 16 vCPUs (AMD EPYC).", "r²SCAN+rVV10 single point with band energies, 2 runs (12 atoms, 80 k-points): 12 s (bands at 6 k-points) and 19 s (bands at 15 k-points) on 4 vCPUs (AMD EPYC).", "r²SCAN+rVV10+SOC single point with band energies, 2 runs (12 atoms, 48 k-points): 23 s (bands at 11 k-points) and 34 s (with a search for the band edges over many further k-points) on 16 vCPUs (AMD EPYC).", "Together these used 29 vCPU-minutes."]}}